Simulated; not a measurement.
{"formula": "NiGaV3Se8", "space_group": "R3m", "property": "magnetic ground state among collinear orders", "method": {"name": "r²SCAN", "program": "dft", "known_error": "On insulators without a U in our tests, it told rightly whether a magnet has a net moment or is an antiferromagnet in 124 of 135, missed measured ordered moments by 0.4 μB on average, and gave an order to 9 of 22 that really have none. Its competing phases and elements may have used one too. Put on one zero, their energies agreed within 0.13 meV per atom in nine of ten, but about one magnetic run in fifty ended in another state."}, "notes": ["The moments are spins alone, and a site's is that within a sphere whose radius is about 0.4 of its atom's shortest bond.", "A label such as Se1 counts that element's sites, in the structure's order.", "r²SCAN's large moments can open a gap in a chalcogenide or pnictide of Fe, Co or Ni that is really a metal, as FeSe is, though a real gap may also be over twice as wide."], "caution": "Some of these results are doubtful; see the notes after them.", "structure": {"cell": {"a": 7.232, "c": 17.883}, "sites": [["Ni", "3a", 0, 0, 0], ["Ga", "3a", 0, 0, 0.3799], ["V", "9b", 0.1434, 0.8566, 0.8439], ["Se", "3a", 0, 0, 0.2439], ["Se", "3a", 0, 0, 0.7518], ["Se", "9b", 0.1521, 0.8479, 0.0923], ["Se", "9b", 0.1671, 0.8329, 0.5908]], "relaxed_in": "r²SCAN", "starting_structure": "a calculated one, made by putting other elements into a structure from the Materials Project or the Crystallography Open Database and relaxing it with the learned potential PET-OMat"}, "values": {"magnetic_order": "antiferromagnetic", "kind_of_order_is_decided_in_this_method": false, "net_moment_μB_per_formula_unit": 0.0, "site_moments_μB": {"Ni": [1.02, -1.02], "V": [1.54, -1.54], "Se1": [0.09, -0.09], "Se2": [0.12, -0.12], "Se3": [0.08, -0.08], "Se4": [0.12, -0.12]}, "list_of_orders": [{"order": "parallel spins", "energy_meV_per_magnetic_atom": 0}, {"order": "the ground state's order (spins opposed in none of the V–V pairs at 3.11 Å and all of the Ni–V pairs at 3.90 Å)", "energy_meV_per_magnetic_atom": 7.8}, {"order": "spins opposed in none of the V–V pairs at 3.11 Å and 1/3 of the Ni–V pairs at 3.90 Å", "energy_meV_per_magnetic_atom": 22}]}, "ground_state": {"method": "r²SCAN", "program": "dft", "energy_above_hull_meV_per_atom": 5}, "notes_on_the_results": {"notes": ["By their coarse meshes of k-points, the list's energies can be several meV off.", "The magnetic order is undecided, since the lowest states are too close to rank with confidence. One of them has a net moment of 6.0 μB per formula unit, and the values are for another. Spins are parallel out to 3.32 Å, and opposed in all of the Ni–V pairs at 3.96 Å and in none of the V–V pairs at 4.12 Å. The spins form (001) layers 2.8 to 3.2 Å apart, two up and two down.", "This is the lowest state found from 15 collinear starts. The list's distances and energies, per Ni or V atom, are from rougher runs with fewer k-points, on the structure relaxed from parallel spins. With the two compared states relaxed and with the full k-points, this state lies 1.5 meV per Ni or V atom below parallel spins. The list leaves out further states, from +135 up.", "The Ni ions lie on a symmetry axis and, by a rough count from the net moment, may have their d level partly filled, and no run started from a Jahn–Teller distortion that alternates from ion to ion. So r²SCAN could have missed a gap that needs such a distortion, or an order of the orbitals or charges."]}}